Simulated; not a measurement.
{"formula": "Li5Co3O8", "space_group": "P1", "property": "band gap", "method": {"name": "HSE06, without phonons or spin–orbit coupling", "program": "dft", "known_error": "In our tests on 44 magnetic insulators of 3d metals, HSE06 missed the measured gap, mostly an edge of absorption, by 0.7 eV on average, and was usually too wide."}, "notes": ["Whether the gap is direct is judged in the zone of the magnetic cell, which is twice as large as the crystal's primitive cell and folds its bands.", "The remaining notes are on the crystal's structure and ground state.", "The crystal's structure is within 0.1 Å of space group P-1.", "r²SCAN+U can choose the wrong magnetic order, or give one to a crystal that really has none.", "With a U, an order of the d orbitals can distort a crystal far more than it really does."], "structure": {"cell": {"a": 4.852, "b": 4.936, "c": 5.618, "alpha": 73.03, "beta": 89.75, "gamma": 80.9}, "sites": [["Li", "1a", 0, 0, 0], ["Li", "1a", 0.009, 0.9885, 0.5148], ["Li", "1a", 0.2544, 0.4914, 0.8805], ["Li", "1a", 0.4884, 0.9967, 0.765], ["Li", "1a", 0.5001, 0.9996, 0.2501], ["Co", "1a", 0.2495, 0.4974, 0.3845], ["Co", "1a", 0.7488, 0.4953, 0.6343], ["Co", "1a", 0.7536, 0.4972, 0.1272], ["O", "1a", 0.1039, 0.2785, 0.204], ["O", "1a", 0.116, 0.2716, 0.672], ["O", "1a", 0.3839, 0.7176, 0.5582], ["O", "1a", 0.3888, 0.7152, 0.0911], ["O", "1a", 0.6188, 0.2792, 0.4336], ["O", "1a", 0.6428, 0.2661, 0.9433], ["O", "1a", 0.8511, 0.7202, 0.8315], ["O", "1a", 0.8853, 0.7175, 0.3268]], "relaxed_in": "r²SCAN+U (U = 2.3 eV on Co)", "starting_structure": "a calculated one from the Alexandria database"}, "values": {"band_gap_eV": 2.49, "gap_type": "indirect", "least_direct_gap_eV": 2.53, "sizes_of_the_largest_moments_within_atomic_spheres_μB": {"Co": 0.95}}, "ground_state": {"method": "r²SCAN+U", "program": "dft", "energy_above_hull_meV_per_atom": 7, "band_gap_eV": 1.35, "magnetic_order": "antiferromagnetic"}, "notes_on_the_results": {"notes": ["The remaining notes are on the crystal's structure and ground state.", "The crystal's relaxation began in space group P-1 with 16 atoms in the primitive cell, and didn't keep that symmetry."]}, "run_times": {"this_property": ["HSE06 single point with band energies (32 atoms, 36 k-points, bands at 6 k-points, spin-polarised): 2.5 min on 16 vCPUs (AMD EPYC)."]}}